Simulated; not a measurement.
{"formula": "CdBeTe2", "space_group": "I-42d", "property": "point defect", "of": {"defect": "Te vacancy"}, "method": {"name": "r²SCAN+rVV10 supercell at one k-point, searched from several starting structures in PBEsol, corrected for its size, and set against HSE06's band edges", "program": "VASP 6.6.1, with our DFT code for the band edges and the permittivity, and pydefect 0.10.1 for the correction", "known_error": "Seven anion vacancies' levels were 0.6 eV from measured ones on average; formation energies were 0.5 eV off for Schottky and Frenkel pairs, nearly all in halides, and a like calculation of neutral oxygen vacancies was 0.8 eV off."}, "notes": ["Charges from +2 to −4 were calculated, in a supercell of 48 atoms whose images lie 11.4 Å apart. There, at one mean-value k-point, away from Γ, VASP relaxed 20 defect structures with PBEsol, and then, with r²SCAN+rVV10, the best at each charge that the defect held. A relaxation stops, often at its first step in the second functional, once it is predicted to gain under 4 meV more in the first or 8 meV in the second, and that gain is counted. One that runs out of steps may have up to 50 meV left. The size correction (after Kumagai and Oba) uses a static permittivity of 9.6 to 10.0 by axis.", "The remaining notes are on the crystal's structure and ground state.", "The gap in r²SCAN+rVV10 is typically 20 to 30% too narrow, by our tests.", "With spin–orbit coupling a gap in r²SCAN+rVV10 is usually too narrow, so it needn't be nearer the real one than the gap without."], "caution": "Some of these results are doubtful; see the notes after them.", "structure": {"cell": {"a": 6.141, "c": 11.774}, "sites": [["Cd", "4a", 0, 0, 0], ["Be", "4b", 0, 0, 0.5], ["Te", "8d", 0.3002, 0.25, 0.125]], "relaxed_in": "r²SCAN+rVV10", "starting_structure": "a calculated one from the Alexandria database"}, "values": {"host_band_gap_eV": 2.73, "stable_charges": [2, 0, -2], "further_charges_may_be_stable": true, "transition_levels": [{"charges": "+2/0", "above_valence_band_eV": 0.64, "below_conduction_band_eV": 2.1}, {"charges": "0/-2", "above_valence_band_eV": 2.02, "below_conduction_band_eV": 0.71}], "formation_energy_with_fermi_level_at_valence_band_top_eV": {"+2": 0.65, "+1": 1.58, "0": 1.92, "-1": 4.05, "-2": 5.97, "-3": 8.86, "-4": 11.85}, "formation_energy_with_fermi_level_in_mid_gap_eV": 1.92, "growth_for_these_energies": {"favours_the_defect": "most", "chemical_potentials_from_elements_at_0_K_eV": {"Te": -0.92}, "in_equilibrium_with": ["the phases into which the crystal would decompose, in its place", "elemental Be", "solid BeTe from the Materials Project"]}, "opposite_growth": {"chemical_potentials_from_elements_at_0_K_eV": {"Te": 0.0}, "in_equilibrium_with": ["the phases into which the crystal would decompose, in its place", "elemental Te"], "adds_to_formation_energy_eV": 0.92}, "capture_of_a_carrier": {"charge_before": 2, "captures": "electron", "zero_phonon_line_eV": 1.8, "relaxation_energy_eV": 0.86, "mean_phonon_energy_meV": 10, "huang_rhys_factor": 87.4, "classical_barrier_to_nonradiative_capture_eV": 0.26, "emission_peak_if_radiative_eV": 0.94, "emission_width_at_300_K_eV": 0.5}}, "ground_state": {"method": "r²SCAN+rVV10", "program": "our DFT code", "energy_above_hull_meV_per_atom": 18, "magnetic_order": "none"}, "notes_on_the_results": {"notes": ["Aligned by the mean electrostatic potential, HSE06's valence-band top lies 0.25 eV below r²SCAN+rVV10's, and its conduction-band bottom 0.19 eV above r²SCAN+rVV10's, whose gap is 2.29 eV with the supercell's settings. These values leave out spin–orbit coupling, which narrows the ground state's gap by 0.26 eV. Unless it is said below, a deep level stays put while those edges move, so its depth changes by that edge's shift.", "The level (+2/0) takes more than one electron at once (negative U), and there the charge +1 lies 0.30 eV higher. The level (0/−2) takes more than one electron at once (negative U), and there the charge −1 lies 0.10 eV higher.", "At a charge of +2, its 2 nearest Be (at first 2.46 Å away) move about 0.6 Å outwards, and its 2 nearest Cd (at first 2.81 Å away) move about 0.55 Å outwards. At a charge of 0, its 2 nearest Be (at first 2.46 Å away) move about 0.5 Å outwards, and its 2 nearest Cd (at first 2.81 Å away) move about 0.8 Å inwards. At a charge of −2, one Cd atom nearby moves 2.0 Å towards the site, and then has 1 Be at 2.45 Å and 1 Cd at 2.88 Å, while one other Cd atom moves 1.4 Å towards the site.", "At a charge of −4 it or the atoms near it can rearrange, but the best such structure that was found misses being stable by 0.42 eV where it comes nearest: one Be atom nearby moves 2.2 Å, into the empty site, and then has 1 Be at 2.10 Å and 2 Cd at 2.38 Å.", "These energies put the crystal 18 meV per atom above its competing phases of other formulas, which is within the functional's error, so it is taken as level with them, which narrows the chemical potentials' range or fixes them.", "At a charge of +2 the defect can capture an electron from the conduction-band bottom, which frees 1.80 eV. The atoms then move, by 15.3 amu^½ Å in mass-weighted distance, and give 0.86 eV to phonons, so the emission peaks at 0.94 eV. Of that relaxation, 0.04 eV is the correction for the cell's size, mostly for the ions' polarisation beyond it. The motion and its forces are only those within the cell. By the forces that set off that motion, the phonons' mean energy is 10 meV, and so the Huang–Rhys factor is 87. That makes the band 0.22 eV wide at half its height in the cold, and 0.50 eV at 300 K. The two states' parabolas cross 0.26 eV up, which is the classical barrier to capture without light. Any error in HSE06's gap passes into these energies. This capture is at the level (+2/+1), 0.93 eV above the valence-band top and 1.80 eV below the conduction-band bottom. That isn't among the levels above, since the state at a charge of +1 misses being stable by 0.30 eV where it comes nearest. In that state, with one unpaired electron and 64% of the atoms' spin on two Cd and two Te, its 2 nearest Be (at first 2.46 Å away) move about 0.55 Å outwards, and its 2 nearest Cd (at first 2.81 Å away) move about 0.35 Å inwards. Stiff modes rule the phonons' mean energy, so the Huang–Rhys factor is a lower bound. In our tests in GaN, this method's emission peaks were 0.15 to 0.9 eV too low.", "With the Fermi level at the conduction-band bottom, Cd on Te's site and a distant vacancy of Cd together cost 0.9 eV less, so there this vacancy may turn into such a pair.", "The size correction reaches 3.6 eV, so the energy at a charge of −3 and −4 is less sure. Only the nearest neighbours are listed, so longer bonds may be left out. HSE06 often makes so wide a gap too narrow, by a few tenths of an eV or, in the widest, by over 2 eV, so levels may lie further from one edge or both than is given, and one just inside the true gap may be missed. The edges' error also passes into the formation energies of charged states, and of those with a shallow or localised carrier."]}, "run_times": {"this_property": ["Our DFT code, r²SCAN single point, 2 runs (8 atoms): 7 s (75 k-points) and 13 s (200 k-points) on 4 vCPUs (AMD EPYC).", "Our DFT code, r²SCAN single point with band energies, 3 runs (8 atoms, 75 k-points): from 10 s (bands at 9 k-points) to 19 s (bands at 49 k-points) on 4 vCPUs (AMD EPYC), summing to 39 s.", "Our DFT code, HSE06 single point with band energies (8 atoms, 75 k-points, bands at 3 k-points): 84 s on 16 vCPUs (AMD EPYC).", "Our DFT code, r²SCAN single point with band energies (8 atoms, 5×5×5 k-mesh, bands at 4 k-points): 8 s on 4 vCPUs (AMD EPYC).", "Our DFT code, r²SCAN DFPT Γ-point phonons, permittivity and Born charges with their ground state (8 atoms, 75 k-points, further k-points of its own for the field's response): 38 s on 16 vCPUs (AMD EPYC).", "pydefect, finite-size charge corrections, 24 runs: 2 to 3 s each on 4 vCPUs, summing to 49 s.", "Its runs, timed or not, include those on the perfect crystal, and any on an element, but not those behind its hull of competing phases."]}}